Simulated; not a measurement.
{"formula": "C10H7N5O2", "space_group": "Cc", "property": "effective masses", "method": {"name": "r²SCAN+rVV10 without spin–orbit coupling or phonons, as the bare bands' conductivity masses, averaged over each edge's carriers at 300 K", "program": "The DFT code and BoltzTraP2 26.3.1"}, "notes": ["A carrier's mass is the harmonic mean over directions.", "The distance to the next band is the least at one k-point, among the states within 0.1 eV of the edge.", "Values are capped at 50 mₑ. A heavier mass is only rough, and the interpolation's noise can make it far too light.", "Coordinates of k are in the reciprocal axes of the conventional cell."], "caution": "The crystal's structure or ground state is in some doubt; see the notes after the results.", "structure": {"cell": {"a": 3.623, "b": 26.749, "c": 10.02, "beta": 93.35}, "sites": [["C", "4a", 0, 0.0415, 0], ["C", "4a", 0.0489, 0.1286, 0.054], ["C", "4a", 0.0668, 0.2139, 0.6546], ["C", "4a", 0.1233, 0.0788, 0.087], ["C", "4a", 0.2385, 0.3959, 0.3457], ["C", "4a", 0.2608, 0.1676, 0.2748], ["C", "4a", 0.3083, 0.4454, 0.3812], ["C", "4a", 0.359, 0.3587, 0.4332], ["C", "4a", 0.4199, 0.2136, 0.3061], ["C", "4a", 0.4243, 0.2383, 0.1823], ["H", "4a", 0.0576, 0.0028, 0.0231], ["H", "4a", 0.0887, 0.3868, 0.2523], ["H", "4a", -0.0067, 0.1038, 0.3268], ["H", "4a", 0.202, 0.1369, 0.4547], ["H", "4a", 0.2896, 0.0688, 0.1761], ["H", "4a", 0.3049, 0.3198, 0.4101], ["H", "4a", 0.5162, 0.2273, 0.4031], ["O", "4a", 0.236, 0.4716, 0.8249], ["O", "4a", 0.4889, 0.0271, 0.6899], ["N", "4a", 0.1851, 0.175, 0.6303], ["N", "4a", 0.1704, 0.4848, 0.2925], ["N", "4a", 0.185, 0.1675, 0.138], ["N", "4a", 0.1936, 0.1284, 0.3558], ["N", "4a", 0.2803, 0.2113, 0.0799]], "relaxed_in": "r²SCAN+rVV10", "starting_structure": "a measured one from the Crystallography Open Database"}, "values": {"electron_mass_mₑ": 7.2, "electron_masses_by_direction_mₑ": {"at 3° from the normal to the ab plane": 3.0, "along b": 26, "at 3° from a": 26}, "electron_density_of_states_mass_mₑ": 11, "effective_density_of_conduction_states_at_300_K_per_cm3": 8.9e+20, "conduction_bottom_at": "near k = (0.16, 0.07, 0.17)", "distance_to_the_next_conduction_band_eV": 0.0, "hole_mass_mₑ": 6.3, "hole_masses_by_direction_mₑ": {"along a": 2.1, "along b": "over 50", "normal to the ab plane": "over 50"}, "hole_density_of_states_mass_mₑ": 9.0, "effective_density_of_valence_states_at_300_K_per_cm3": 6.8e+20, "valence_top_at": "zone-boundary point k = (0, 1, 0)", "distance_to_the_next_valence_band_eV": 0.0}, "ground_state": {"method": "r²SCAN+rVV10", "program": "dft", "energy_above_hull_meV_per_atom": 393, "magnetic_order": "none"}, "notes_on_the_results": {"notes": ["Holes, whose edge lies at the zone-boundary point k = (0, 1, 0): 2.14 mₑ along a, 250 along b and 270 normal to the ab plane, with a harmonic mean of 6.30. Their density-of-states mass, with all bands and valleys, is 8.98 mₑ. At the edge's own wavevector, the next band lies 0.02 eV lower. Among the states within 0.1 eV of the edge, that vertical distance falls to zero.", "The remaining notes are on the crystal's structure and ground state.", "Its volume ends 7% smaller than in the measured structure from which it began. The calculation leaves out thermal and zero-point expansion.", "In our tests on crystals of molecules, so narrow a gap in r²SCAN+rVV10 was typically 25 to 40% narrower than HSE06's, which may itself be too narrow."], "on_the_method": {"known_error": "We have no test on crystals of molecules or on bands as narrow as its electrons' and holes', whose masses depend strongly on the functional, and whose real carriers often hop as small polarons."}}, "run_times": {"this_property": ["r²SCAN+rVV10 single point with band energies, 5 runs (48 atoms, 45 k-points): from 9 s (bands at 1 k-point) to 1.7 min (bands at 320 k-points) on 16 vCPUs (AMD EPYC), summing to 4.9 min.", "BoltzTraP2, band interpolation and Boltzmann transport (48 atoms, 4 bands, 276 irreducible k-points): 3 s on 4 vCPUs (Intel Xeon).", "Together these used 79 vCPU-minutes."]}}